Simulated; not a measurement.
{"formula": "LiEuSb", "space_group": "Pnma", "property": "Bader charges", "method": {"name": "r²SCAN+rVV10, with Bader's analysis of the density", "program": "our DFT code", "known_error": "In our tests on over 100 crystals, our DFT code's and VASP's mean charges of an element differed by 0.01 e in the median, and by about 0.3 e at most, in perchlorates, where our DFT code's match a calculation with all the electrons."}, "notes": ["A Bader charge is not an oxidation state: in a salt it's usually smaller, and in an alloy it also counts how the atoms share the space.", "Our own script averages the atoms' charges, and gives any maximum of the density on a bond between two like atoms of a non-metal or metalloid to those atoms.", "Electrons between the atoms, as in an electride, count as an atom's unless the density has a maximum there.", "The values leave out spin–orbit coupling.", "The remaining notes are on the crystal's structure and ground state.", "r²SCAN can make the volume of a compound of divalent Eu 5% too small."], "caution": "The crystal's structure or ground state is in some doubt; see the notes after the results.", "values": {"mean_charges_e": {"Li": 0.85, "Eu": 1.26, "Sb": -2.11}, "mean_basin_volumes_Å3": {"Li": 3.9, "Eu": 22.8, "Sb": 50.0}}, "structure": {"cell": {"a": 7.79, "b": 4.749, "c": 8.296}, "sites": [["Li", "4c", 0.164, 0.25, 0.0772], ["Eu", "4c", 0.0034, 0.25, 0.7118], ["Sb", "4c", 0.2737, 0.25, 0.4078]], "relaxed_in": "r²SCAN+rVV10", "starting_structure": "a calculated one from the Materials Project"}, "ground_state": {"method": "r²SCAN+rVV10", "program": "our DFT code", "energy_above_hull_meV_per_atom": 0, "magnetic_order": "ferromagnetic"}, "notes_on_the_results": {"notes": ["The remaining notes are on the crystal's structure and ground state.", "r²SCAN puts europium's filled 4f states too high, which often closes a gap, and then makes its magnetic order unreliable. In that functional the crystal's electrons nearly fill whole bands, so the real one may well be a semiconductor.", "Spin–orbit coupling takes the ground state's density of states at the Fermi level from 0.15 to 0.70 per eV per atom. So large a change may come from a sharp peak, and is then unreliable.", "r²SCAN+rVV10 can choose the wrong magnetic order in a metal."]}, "run_times": {"this_property": ["Our DFT code, r²SCAN+rVV10 single point with Bader charges (12 atoms, 512 k-points, spin-polarised): 81 s on 16 vCPUs (AMD EPYC)."]}}